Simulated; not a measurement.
{"formula": "NiCo2S4", "space_group": "Fd-3m", "property": "shifts of the vibrations at Γ with pressure", "method": {"name": "harmonic modes at Γ, from force constants by perturbation theory in r²SCAN, in cells with 2% less and more volume, with the shape and atoms relaxed", "program": "The DFT code, with our own scripts for the modes and their slopes", "known_error": "In our only test on a metal, Sb, the slope was nearly twice the measured one, while in 14 insulators without moments, half of 62 measured slopes, all under 10 cm⁻¹ per GPa, were met within 0.4."}, "notes": ["A Grüneisen parameter is −d ln ν/d ln V, and a slope is that times the frequency over the bulk modulus, both at zero pressure and 0 K.", "In our tests, two codes' Grüneisen parameters differed by up to 0.15 for lines above 170 cm⁻¹, and mostly by up to 0.4 for those from 90 to 150, and none under 90 was compared. For a line near 90 cm⁻¹ that pressure softens fast, they were −5.9 and −4.4.", "In our tests on 20 non-magnetic metals in r²SCAN, 1.5 times the k-points along each axis changed the highest line's Grüneisen parameter by 3% or less in 18, and by 10 and 14% in the other two.", "The k-points can move a metal's low modes far: in our tests a denser mesh raised one by half in one metal, and made a large imaginary one real in another."], "caution": "Some of these results are doubtful; see the notes after them.", "values": {"highest_mode_slope_cm-1_per_GPa": 5.4, "highest_mode_gruneisen_parameter": 1.76, "least_gruneisen_parameter_of_modes_from_50_cm-1": -0.2, "modes": [{"frequency_cm-1": 158, "symmetry": "T1u", "allowed_in": "infrared", "gruneisen_parameter": -0.2, "slope_cm-1_per_GPa": -0.2, "kinetic_energy_and_motion": "Co 47%, S 27%, Ni 26%"}, {"frequency_cm-1": 168, "symmetry": "T2g", "allowed_in": "Raman", "gruneisen_parameter": 1.5, "slope_cm-1_per_GPa": 1.9, "kinetic_energy_and_motion": "Ni 80%, S 20%"}, {"frequency_cm-1": 175, "symmetry": "T2u", "allowed_in": "neither Raman nor infrared", "gruneisen_parameter": 0.54, "slope_cm-1_per_GPa": 0.7, "kinetic_energy_and_motion": "Co 72%, S 28%"}, {"frequency_cm-1": 229, "symmetry": "Eu", "allowed_in": "neither Raman nor infrared", "gruneisen_parameter": 0.99, "slope_cm-1_per_GPa": 1.7, "kinetic_energy_and_motion": "Co 92%"}, {"frequency_cm-1": 247, "symmetry": "T1u", "allowed_in": "infrared", "gruneisen_parameter": 1.37, "slope_cm-1_per_GPa": 2.5, "kinetic_energy_and_motion": "Co 61%, Ni 38%"}, {"frequency_cm-1": 258, "symmetry": "A2u", "allowed_in": "neither Raman nor infrared", "gruneisen_parameter": 0.71, "slope_cm-1_per_GPa": 1.4, "kinetic_energy_and_motion": "Co 96%"}, {"frequency_cm-1": 260, "symmetry": "Eg", "allowed_in": "Raman", "gruneisen_parameter": 1.25, "slope_cm-1_per_GPa": 2.4, "kinetic_energy_and_motion": "S 100%"}, {"frequency_cm-1": 269, "symmetry": "T1g", "allowed_in": "neither Raman nor infrared", "gruneisen_parameter": 1.22, "slope_cm-1_per_GPa": 2.4, "kinetic_energy_and_motion": "S 100%"}, {"frequency_cm-1": 311, "symmetry": "Eu", "allowed_in": "neither Raman nor infrared", "gruneisen_parameter": 1.79, "slope_cm-1_per_GPa": 4.1, "kinetic_energy_and_motion": "S 92%; stretches Co–S"}, {"frequency_cm-1": 317, "symmetry": "T2u", "allowed_in": "neither Raman nor infrared", "gruneisen_parameter": 1.47, "slope_cm-1_per_GPa": 3.5, "kinetic_energy_and_motion": "S 72%, Co 28%; stretches Co–S"}, {"frequency_cm-1": 329, "symmetry": "T1u", "allowed_in": "infrared", "gruneisen_parameter": 1.68, "slope_cm-1_per_GPa": 4.1, "kinetic_energy_and_motion": "S 52%, Co 39%; stretches Co–S"}, {"frequency_cm-1": 334, "symmetry": "T2g", "allowed_in": "Raman", "gruneisen_parameter": 1.97, "slope_cm-1_per_GPa": 4.9, "kinetic_energy_and_motion": "S 83%, Ni 17%; stretches Ni–S and Co–S"}, {"frequency_cm-1": 363, "symmetry": "T1u", "allowed_in": "infrared", "gruneisen_parameter": 2.17, "slope_cm-1_per_GPa": 5.9, "kinetic_energy_and_motion": "S 77%, Co 15%; stretches Co–S and Ni–S"}, {"frequency_cm-1": 378, "symmetry": "T2g", "allowed_in": "Raman", "gruneisen_parameter": 1.69, "slope_cm-1_per_GPa": 4.7, "kinetic_energy_and_motion": "S 97%"}, {"frequency_cm-1": 412, "symmetry": "A2u", "allowed_in": "neither Raman nor infrared", "gruneisen_parameter": 1.96, "slope_cm-1_per_GPa": 6.0, "kinetic_energy_and_motion": "S 96%; stretches Co–S and Ni–S"}, {"frequency_cm-1": 415, "symmetry": "A1g", "allowed_in": "Raman", "gruneisen_parameter": 1.76, "slope_cm-1_per_GPa": 5.4, "kinetic_energy_and_motion": "S 100%; stretches Ni–S and Co–S"}], "bulk_modulus_GPa": 135}, "structure": {"origin_choice": 2, "cell": {"a": 9.299}, "sites": [["Ni", "8a", 0.125, 0.125, 0.125], ["Co", "16d", 0.5, 0.5, 0.5], ["S", "32e", 0.259, 0.259, 0.259]], "relaxed_in": "r²SCAN", "starting_structure": "a calculated one from the Materials Project"}, "ground_state": {"method": "r²SCAN", "program": "dft", "energy_above_hull_meV_per_atom": 0, "magnetic_order": "none"}, "notes_on_the_results": {"notes": ["If it's really a metal, free electrons largely hide the infrared lines.", "A separate calculation of its harmonic spectrum, by frozen waves, found no imaginary mode at its own wavevectors."]}, "run_times": {"this_property": ["r²SCAN relaxation in a fixed cell, 3 runs (14 atoms, 432 k-points): from 4 s (1 step) to 9 s (3 steps) on 16 vCPUs (AMD EPYC), summing to 21 s.", "r²SCAN DFPT Γ-point phonons with their ground state, 3 runs (14 atoms, 432 k-points): 6.1 to 11 min each on 16 vCPUs (AMD EPYC), summing to 24 min.", "Together these used 6.4 vCPU-hours."]}}